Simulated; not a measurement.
{"formula": "MgZnSeS", "space_group": "R3m", "property": "elastic stiffness", "method": {"name": "r²SCAN, from the stresses under strains of about 1% with the atoms relaxed, at 0 K", "program": "dft", "known_error": "In our tests of r²SCAN on semiconductors and insulators without moments, the bulk modulus was typically 6% from the measured one (167 crystals), and the shear modulus 4%, mostly too high (57)."}, "notes": ["The constants are the independent ones, in Voigt's notation, with x along a and y in the plane of a and b.", "The first three moduli are a polycrystal's, as Hill's means of Reuss's and Voigt's bounds, and they give the sound speeds and the Debye temperature. The hydrostatic bulk modulus is a single crystal's, in the limit of zero pressure. The minimum conductivity is Cahill's estimate of what vibrations alone would carry in the same solid fully disordered, at high temperature, and isn't the crystal's.", "An elastically stable crystal can still have unstable vibrations.", "The remaining notes are on the crystal's structure and ground state.", "The gap in r²SCAN is typically 20 to 30% too narrow, by our tests."], "structure": {"cell": {"a": 4.011, "c": 19.619}, "sites": [["Mg", "3a", 0, 0, 0], ["Zn", "3a", 0, 0, 0.4923], ["Se", "3a", 0, 0, 0.8683], ["S", "3a", 0, 0, 0.3731]], "relaxed_in": "r²SCAN", "starting_structure": "a calculated one from the Alexandria database"}, "values": {"bulk_modulus_GPa": 61.8, "shear_modulus_GPa": 24.1, "young_modulus_GPa": 64.0, "poisson_ratio": 0.33, "elastically_stable": true, "elastic_constants_GPa": {"C11": 103, "C12": 45.8, "C13": 37.7, "C33": 108, "C44": 19.5, "C14": -9.0}, "density_g_per_cm3": 3.66, "hydrostatic_bulk_modulus_GPa": 61.8, "bulk_modulus_bounds_GPa": [61.8, 61.8], "shear_modulus_bounds_GPa": [21.8, 26.4], "universal_anisotropy_index": 1.1, "bulk_over_shear_modulus": 2.57, "young_moduli_along_x_y_z_GPa": [70.1, 70.1, 88.5], "linear_compressibilities_along_x_y_z_per_TPa": [5.3, 5.3, 5.58], "longitudinal_sound_speed_km_per_s": 5.07, "transverse_sound_speed_km_per_s": 2.57, "mean_sound_speed_km_per_s": 2.88, "debye_temperature_K": 302, "minimum_lattice_thermal_conductivity_W_per_m_K": 0.71}, "ground_state": {"method": "r²SCAN", "program": "dft", "energy_above_hull_meV_per_atom": 26, "magnetic_order": "none"}, "run_times": {"this_property": ["r²SCAN relaxation in a fixed cell for the elastic constants, 4 runs (4 atoms, 196 k-points, 4 steps): 20 to 22 s each on 4 vCPUs (AMD EPYC), summing to 84 s."]}}